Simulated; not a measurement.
{"formula": "Ag2Au5Al", "space_group": "Pbam", "property": "band gap", "method": {"name": "HSE06, without phonons or spin–orbit coupling", "program": "dft", "known_error": "In our tests HSE06 closed several narrow gaps, of up to 0.3 eV, and an optical one of 0.75 eV. A zero can also be false where the real crystal has a lower symmetry."}, "values": {"band_gap_eV": 0.0, "band_gap_with_spin_orbit_eV": null}, "structure": {"cell": {"a": 5.638, "b": 11.279, "c": 4.325}, "sites": [["Ag", "4g", 0.1851, 0.1444, 0], ["Au", "2b", 0, 0, 0.5], ["Au", "4g", 0.1922, 0.4015, 0], ["Au", "4h", 0.0364, 0.7322, 0.5], ["Al", "2d", 0, 0.5, 0.5]], "relaxed_in": "r²SCAN", "starting_structure": "a calculated one from the Alexandria database"}, "ground_state": {"method": "r²SCAN", "program": "dft", "energy_above_hull_meV_per_atom": 20, "band_gap_eV": 0.0, "band_gap_with_spin_orbit_eV": 0.0, "magnetic_order": "none"}, "notes_on_the_results": {"notes": ["HSE06 with spin–orbit coupling wasn't run, since so plain a metal would have no gap with it either."]}, "run_times": {"this_property": ["HSE06 single point with band energies (16 atoms, 64 k-points, bands at 8 k-points): 89 s on 16 vCPUs (Intel Xeon)."]}}